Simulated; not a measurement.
{"material": "HfO2 with Ce on 12.5% of the cation sites, with the dopants filling adjacent cation planes in turn, normal to the polar phase's b axis, stress-free", "wanted": "its permittivity, stiffness and piezoelectric constants", "series": ["HfO2 with 4 Ce on cation sites, in a cell of 32 formula units, stress-free: the dopants' arrangement changes", "HfO2 with 4 X on cation sites, in a cell of 32 formula units, with the dopants filling adjacent cation planes in turn, normal to the polar phase's b axis, stress-free: the element X changes", "HfO2 with n Ce on cation sites, in a cell of 32 formula units, with the dopants filling adjacent cation planes in turn, normal to the polar phase's b axis, stress-free: the number n changes"], "method": "Plane-wave PAW DFT in our DFT code, at 0 K, in a neutral periodic cell of 32 formula units, Hf28Ce4O64, with a smooth cutoff centred at 570 eV (510 in HSE06). Structures were searched with the learned potential PET-MAD, and relaxed on the forces of r²SCAN+rVV10. The search for the tetragonal phase leans against forms in which Hf and Zr lose their eighth bond, so such a form can lie lower. The cell's edges are relaxed and its angles held, but for the monoclinic one. Values in r²SCAN, PBEsol, LDA and HSE06 are each relaxed again in that functional, on its own lattice. Gaps are between the last filled and the first empty level on four k-points that include Γ, after a search for lower electronic states. Optical permittivities and Born charges are by perturbation theory, on k-points that our DFT code refines. The ions' harmonic response, the stiffness and the Berry phases are by finite differences on the k-point (¼, ¼, ¼), and in HSE06 on those four points.", "definitions": "Permittivities are relative and at fixed strain, stiffnesses are at fixed field, and piezoelectric constants are the proper ones. All are those of one domain, with no part from moving walls, hopping defects or a change of phase. Axes 1, 2 and 3 are x, y and z, which lie along or near each cell's a, b and c. In the polar phase a is the long axis, and c points along the polarisation as counted from the fluorite structure. The tetragonal phase has a cell like the fluorite's, and its fourfold axis is that of its largest shift, which is usually a. d33f is along c, with the plane across it clamped. A mean is a third of the trace. The effective polar frequency is that at which one vibration with all the Born charges' strength would give the ions' part of the permittivity. The shifts are means along axis 3, for a field or a strain along it, and linearity is tested only there. Coordinations are Hoppe's effective ones.", "known_errors": ["Mean errors of r²SCAN+rVV10 against measurements at room temperature, with marks that were set beforehand: monoclinic and polar fluorites' static permittivity, 17% on 4 values (mark 25%); bulk yttria-stabilised zirconia's static permittivity, 21% on 4 values (mark 20%) and 44% on 1 change with doping, which misses; doped tetragonal and cubic films' static permittivity, 41% on 6 values (mark 25%), which misses; yttria-stabilised zirconia's optical permittivity, 9% on 1 value (mark 10%).", "For HfO2 and its alloys alone, the sizes were off by these amounts: static permittivity −31 to +145% (8 values).", "For ZrO2 and its alloys alone, the sizes were off by these amounts: static permittivity −11 to +27% (6 values); optical permittivity +9% (1 value).", "Laboratories differ by up to about half on these permittivities. Stiffnesses, piezoelectric constants, strained films and uncompensated vacancies weren't checked against measurements.", "Against denser k-meshes, in one or two doped cells, the semilocal permittivities, stiffnesses and e33 moved by 0.2% at most, and the shears' e by under 2%, but the one k-point splits tetragonal HfO2's two equal principal values by up to 6%.", "In 16 polar cells VASP, along our DFT code's patterns of shifts, differed on average by 2.9% in the ions' part of ε33, 3.7% in e33 and 0.6% in C33.", "In 3 doped hafnias, the standard deviation between two or three quasi-random arrangements was 0 to 2% in the monoclinic phase's mean static permittivity, 1 to 5% in the polar one's, 18 to 39% in the tetragonal one's and 7 to 43% in e33.", "In 5 doped zirconias, the standard deviation between two or three quasi-random arrangements was 0 to 1% in the monoclinic phase's mean static permittivity, 1 to 10% in the polar one's, 2 to 7% in the tetragonal one's and 3 to 32% in e33."], "doubts": ["Some of these results are doubtful; see the notes after them."], "phases": {"polar orthorhombic (Pca2₁)": {"mean_static_permittivity": {"r²SCAN+rVV10": 24.1, "r²SCAN": 24.8, "PBEsol": 25.7, "LDA": 24.5, "HSE06": 24.0}, "static_permittivity_11_22_33": {"r²SCAN+rVV10": [20.7, 25.2, 26.4], "r²SCAN": [21.3, 26.2, 27.0], "PBEsol": [22.1, 27.3, 27.8], "LDA": [21.1, 25.9, 26.4], "HSE06": [20.3, 25.0, 26.5]}, "mean_optical_permittivity": {"r²SCAN+rVV10": 5.02, "r²SCAN": 5.0, "PBEsol": 5.49, "LDA": 5.51, "HSE06": 4.57}, "e33_C_per_m2": {"r²SCAN+rVV10": -1.81, "r²SCAN": -1.61, "PBEsol": -1.65, "LDA": -1.77, "HSE06": -1.59}, "e31_C_per_m2": {"r²SCAN+rVV10": -1.51, "r²SCAN": -1.82, "PBEsol": -1.37, "LDA": -1.02, "HSE06": -1.85}, "e32_C_per_m2": {"r²SCAN+rVV10": -1.36, "r²SCAN": -1.35, "PBEsol": -1.24, "LDA": -1.15, "HSE06": -1.34}, "e15_C_per_m2": {"r²SCAN+rVV10": -0.17, "r²SCAN": -0.24, "PBEsol": -0.15, "LDA": -0.07, "HSE06": -0.27}, "e24_C_per_m2": {"r²SCAN+rVV10": 0.67, "r²SCAN": 0.63, "PBEsol": 0.71, "LDA": 0.74, "HSE06": 0.56}, "d33_pm_per_V": {"r²SCAN+rVV10": -3.7, "r²SCAN": -2.8, "PBEsol": -3.4, "LDA": -4.1, "HSE06": -2.6}, "d31_pm_per_V": {"r²SCAN+rVV10": -2.2, "r²SCAN": -3.8, "PBEsol": -2.0, "LDA": -0.5, "HSE06": -4.0}, "d32_pm_per_V": {"r²SCAN+rVV10": -1.2, "r²SCAN": -1.1, "PBEsol": -1.2, "LDA": -1.1, "HSE06": -1.0}, "d15_pm_per_V": {"r²SCAN+rVV10": -1.9, "r²SCAN": -2.9, "PBEsol": -1.8, "LDA": -0.8, "HSE06": -3.4}, "d24_pm_per_V": {"r²SCAN+rVV10": 7.7, "r²SCAN": 7.4, "PBEsol": 8.8, "LDA": 8.7, "HSE06": 6.3}, "d33f_pm_per_V": {"r²SCAN+rVV10": -4.86, "r²SCAN": -4.24, "PBEsol": -4.51, "LDA": -4.66, "HSE06": -4.06}, "C11_C22_C33_GPa": {"r²SCAN+rVV10": [377, 400, 386], "r²SCAN": [351, 398, 390], "PBEsol": [361, 384, 376], "LDA": [398, 404, 393], "HSE06": [344, 409, 401]}, "C23_C13_C12_GPa": {"r²SCAN+rVV10": [138, 122, 151], "r²SCAN": [136, 112, 140], "PBEsol": [136, 123, 147], "LDA": [148, 142, 165], "HSE06": [137, 107, 137]}, "C44_C55_C66_GPa": {"r²SCAN+rVV10": [88, 89, 123], "r²SCAN": [87, 82, 118], "PBEsol": [82, 82, 115], "LDA": [87, 91, 124], "HSE06": [89, 80, 118]}, "Hill_bulk_and_shear_moduli_GPa": {"r²SCAN+rVV10": [220, 108], "r²SCAN": [212, 105], "PBEsol": [215, 102], "LDA": [234, 108], "HSE06": [212, 107]}, "gap_eV": {"r²SCAN+rVV10": 2.35, "r²SCAN": 2.3, "PBEsol": 2.06, "LDA": 2.12, "HSE06": 4.04}, "lattice_constants_A": {"r²SCAN+rVV10": [5.268, 5.077, 5.104], "r²SCAN": [5.285, 5.09, 5.119], "PBEsol": [5.261, 5.075, 5.102], "LDA": [5.213, 5.036, 5.06], "HSE06": [5.281, 5.087, 5.117]}, "what_explains_them_in_r²SCAN+rVV10": {"volume_per_cation_site_A3": 34.13, "density_g_per_cm3": 10.009, "by_element": {"Ce": {"coordination": 6.8, "bond_A": 2.272, "bader_charge_e": 2.42, "mean_born_charge_e": 5.45, "shift_against_O_pm_per_MV_per_cm": 1.26, "shift_against_O_pm_per_percent_of_strain": -2.09}, "Hf": {"coordination": 6.8, "bond_A": 2.135, "bader_charge_e": 2.73, "mean_born_charge_e": 5.27, "shift_against_O_pm_per_MV_per_cm": 0.84, "shift_against_O_pm_per_percent_of_strain": -1.14}, "O": {"coordination": 3.4, "bond_A": 2.147, "bader_charge_e": -1.35, "mean_born_charge_e": -2.65}}, "largest_shear_stress_that_the_held_shape_leaves_GPa": 1.1, "anions'_mean_polar_shift_A": 0.266, "effective_polar_frequency_per_cm": 289, "ions'_part_of_the_permittivity_33": {"linear": 21.5, "between fields of ±1 MV/cm": 21.5}, "with_the_ions_clamped": {"e33_C_per_m2": 0.61, "C33_GPa": 437}, "ions'_part_of_e33_C_per_m2": {"linear": -2.42, "between strains of ±0.5%": -2.43}}}, "tetragonal (P4₂/nmc)": {"mean_static_permittivity": {"r²SCAN+rVV10": 77.7, "r²SCAN": 52.4, "PBEsol": 77.9, "LDA": 52.2, "HSE06": 85.3}, "static_permittivity's_principal_values": {"r²SCAN+rVV10": [19.9, 96.2, 117.2], "r²SCAN": [21.1, 37.9, 98.4], "PBEsol": [21.4, 92.4, 119.8], "LDA": [21.5, 57.9, 77.0], "HSE06": [20.3, 111.8, 123.8]}, "mean_optical_permittivity": {"r²SCAN+rVV10": 5.05, "r²SCAN": 5.01, "PBEsol": 5.54, "LDA": 5.57, "HSE06": 4.62}, "Hill_bulk_and_shear_moduli_GPa": {"r²SCAN+rVV10": [200, 61]}, "gap_eV": {"r²SCAN+rVV10": 2.61, "r²SCAN": 2.5, "PBEsol": 2.31, "LDA": 2.37, "HSE06": 4.2}, "lattice_constants_A": {"r²SCAN+rVV10": [5.209, 5.097, 5.102], "r²SCAN": [5.237, 5.109, 5.114], "PBEsol": [5.195, 5.092, 5.099], "LDA": [5.13, 5.052, 5.058], "HSE06": [5.221, 5.103, 5.108]}, "share_of_Hf_and_Zr_with_eight_bonds_of_those_that_vacancies_allow": {"r²SCAN+rVV10": 1.0, "r²SCAN": 0.5, "PBEsol": 1.0, "LDA": 1.0, "HSE06": 1.0}, "what_explains_them_in_r²SCAN+rVV10": {"volume_per_cation_site_A3": 33.87, "density_g_per_cm3": 10.085, "by_element": {"Ce": {"coordination": 7.8, "bond_A": 2.301, "bader_charge_e": 2.42, "mean_born_charge_e": 5.33, "shift_against_O_pm_per_MV_per_cm": 2.07}, "Hf": {"coordination": 6.5, "bond_A": 2.14, "bader_charge_e": 2.74, "mean_born_charge_e": 5.34, "shift_against_O_pm_per_MV_per_cm": 3.85}, "O": {"coordination": 3.3, "bond_A": 2.16, "bader_charge_e": -1.35, "mean_born_charge_e": -2.67}}, "anions'_mean_tetragonal_shift_along_a_b_c_A": [0.25, 0.0, 0.07], "effective_polar_frequency_per_cm": 148, "ions'_part_of_the_permittivity_33": {"linear": 91.1, "between fields of ±1 MV/cm": 86.9}}}, "monoclinic (P2₁/c)": {"not_found": "It distorted past our own limits for counting it as that phase. It ended 0.20 Å rms from the pure monoclinic phase, with 4 atoms over 0.7 Å from its sites, and 19% of the way to the polar phase."}}, "changes": {"from": "HfO2 with Ce on 12.5% of the cation sites, stress-free", "the polar phase's mean static permittivity": {"r²SCAN+rVV10": 0.6, "r²SCAN": 0.5, "PBEsol": 0.7, "LDA": 0.7, "HSE06": 0.6, "methods_agree_on_the_sign": "yes"}, "the polar phase's e33, in C/m²": {"r²SCAN+rVV10": -0.24, "r²SCAN": -0.19, "PBEsol": -0.18, "LDA": -0.17, "HSE06": -0.16, "methods_agree_on_the_sign": "yes"}, "the polar phase's d33 with its plane clamped, in pm/V": {"r²SCAN+rVV10": -0.79, "r²SCAN": -0.58, "PBEsol": -0.58, "LDA": -0.54, "HSE06": -0.47, "methods_agree_on_the_sign": "yes"}, "the tetragonal phase's mean static permittivity": {"r²SCAN+rVV10": 51.4, "r²SCAN": 25.0, "PBEsol": 49.4, "LDA": 25.4, "HSE06": 58.4, "methods_agree_on_the_sign": "yes", "note": "In at least one method the other case's tetragonal cell is far from its pure phase."}}, "r²SCAN+rVV10_structure_of_the_polar_phase": {"cell_A": [[10.536, 0.0, 0.0], [0.0, 10.154, 0.0], [0.0, 0.0, 10.208]], "fractional_positions": {"Ce": "0.9953 0.9980 0.9889; 0.9888 0.9977 0.4997; 0.7566 0.9974 0.2425; 0.2608 0.9993 0.2451", "Hf": "0.0150 0.7517 0.7456; 0.0128 0.7516 0.2470; 0.9826 0.4890 0.0015; 0.9819 0.4920 0.5021; 0.0159 0.2638 0.7530; 0.0183 0.2689 0.2569; 0.7622 0.9883 0.7478; 0.7354 0.7525 0.9975; 0.7338 0.7575 0.4987; 0.7658 0.4908 0.7501; 0.7650 0.4908 0.2510; 0.7299 0.2617 0.9983; 0.7308 0.2627 0.5047; 0.4868 0.9872 0.9965; 0.4827 0.9900 0.5033; 0.5164 0.7563 0.7487; 0.5139 0.7541 0.2500; 0.4844 0.4896 0.0010; 0.4838 0.4925 0.5023; 0.5161 0.2551 0.7502; 0.5166 0.2627 0.2545; 0.2684 0.9879 0.7515; 0.2364 0.7488 0.9969; 0.2357 0.7545 0.4974; 0.2691 0.4907 0.7523; 0.2668 0.4908 0.2531; 0.2360 0.2621 0.0026; 0.2360 0.2640 0.5094", "O": "0.8646 0.8512 0.8693; 0.8763 0.8477 0.6275; 0.8679 0.8455 0.3739; 0.8793 0.8438 0.1211; 0.9333 0.5858 0.8200; 0.8148 0.5878 0.5699; 0.9332 0.5842 0.3185; 0.8154 0.5840 0.0687; 0.8650 0.3539 0.8759; 0.8836 0.3565 0.6274; 0.8652 0.3570 0.3789; 0.8845 0.3531 0.1265; 0.9284 0.0905 0.7966; 0.8057 0.0915 0.5681; 0.9314 0.0989 0.3110; 0.8228 0.0978 0.0534; 0.6172 0.8905 0.8710; 0.6319 0.8934 0.6229; 0.6088 0.8865 0.3780; 0.6272 0.8821 0.1162; 0.6826 0.6560 0.8194; 0.5671 0.6577 0.5720; 0.6831 0.6581 0.3185; 0.5685 0.6515 0.0713; 0.6151 0.3921 0.8764; 0.6321 0.3946 0.6284; 0.6153 0.4006 0.3778; 0.6323 0.3915 0.1271; 0.6791 0.1571 0.8239; 0.5640 0.1604 0.5736; 0.6797 0.1734 0.3298; 0.5766 0.1484 0.0838; 0.3680 0.8523 0.8739; 0.3857 0.8553 0.6263; 0.3696 0.8498 0.3782; 0.3870 0.8504 0.1195; 0.4336 0.5898 0.8237; 0.3175 0.5895 0.5735; 0.4325 0.5883 0.3226; 0.3180 0.5850 0.0722; 0.3666 0.3525 0.8745; 0.3851 0.3569 0.6271; 0.3660 0.3557 0.3771; 0.3844 0.3526 0.1259; 0.4338 0.0870 0.8173; 0.3151 0.0907 0.5756; 0.4376 0.0957 0.3288; 0.3293 0.0939 0.0574; 0.1236 0.8801 0.8666; 0.1418 0.8845 0.6271; 0.1149 0.8788 0.3724; 0.1357 0.8755 0.1207; 0.1814 0.6506 0.8216; 0.0651 0.6582 0.5687; 0.1828 0.6539 0.3203; 0.0671 0.6519 0.0685; 0.1176 0.3895 0.8817; 0.1335 0.4001 0.6323; 0.1187 0.3988 0.3823; 0.1337 0.3959 0.1302; 0.1722 0.1469 0.8388; 0.0733 0.1720 0.5850; 0.1715 0.1621 0.3473; 0.0907 0.1563 0.1001"}}, "notes_on_the_results": {"doubts": ["In r²SCAN the tetragonal cell has distorted with the cell's own period, and only 50% of the Hf and Zr that could have eight bonds keep them. That can halve its permittivity. The other methods are in a less distorted form.", "The methods disagree widely on the tetragonal phase's mean static permittivity: from 52.2 to 85.3.", "The tetragonal phase's atoms moved further after its cell was relaxed, which leaves a stress of 2.2 GPa in r²SCAN."]}, "run_times": ["one phase's search with PET-MAD, and its r²SCAN+rVV10 relaxations in our DFT code, 6 runs (96 atoms): 151 to 555 s each on 8 vCPUs (AMD EPYC).", "r²SCAN+rVV10 relaxations and responses to fields and strains, for 2 phases, in our DFT code (96 atoms): 5,095 s on 16 vCPUs (AMD EPYC).", "the phases relaxed again in r²SCAN, in our DFT code, with steps from PET-MAD (96 atoms): 132 s on 8 vCPUs (AMD EPYC).", "r²SCAN relaxations and responses to fields and strains, for 2 phases, in our DFT code (96 atoms): 2,325 s on 16 vCPUs (AMD EPYC).", "the phases relaxed again in PBEsol, in our DFT code, with steps from PET-MAD (96 atoms): 88 s on 8 vCPUs (AMD EPYC).", "PBEsol relaxations and responses to fields and strains, for 2 phases, in our DFT code (96 atoms): 1,390 s on 16 vCPUs (AMD EPYC).", "the phases relaxed again in LDA, in our DFT code, with steps from PET-MAD (96 atoms): 154 s on 8 vCPUs (AMD EPYC).", "LDA relaxations and responses to fields and strains, for 2 phases, in our DFT code (96 atoms): 1,198 s on 16 vCPUs (AMD EPYC).", "HSE06 relaxations and responses to fields and strains, for 2 phases, in our DFT code (96 atoms): 462 s on one H200."]}